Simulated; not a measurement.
{"formula": "IrSbSe", "space_group": "P2_13", "property": "point defect", "of": {"defect": "F on Se's site"}, "method": {"name": "r²SCAN supercell at one k-point, searched from several starting structures in PBEsol, corrected for its size, and set against HSE06's band edges", "program": "VASP 6.6.1, with our DFT code for the band edges and the permittivity, and pydefect 0.10.1 for the correction", "known_error": "Twenty donors' levels were 0.15 eV from measured ones on average, but the seven deeper than 0.1 eV were 0.4 off and the worst 1.4; formation energies were 0.5 eV off for Schottky and Frenkel pairs, nearly all in halides, and a like calculation of neutral oxygen vacancies was 0.8 eV off."}, "notes": ["Charges from +1 to −1 were calculated, in a supercell of 48 atoms whose images lie 10.8 Å apart. There, at one mean-value k-point, away from Γ, VASP relaxed eight defect structures with PBEsol, and then, with r²SCAN, the best at each charge that the defect held. A relaxation stops, often at its first step in the second functional, once it is predicted to gain under 4 meV more in the first or 8 meV in the second, and that gain is counted. One that runs out of steps may have up to 50 meV left. The size correction (after Kumagai and Oba) uses a static permittivity of 20.", "F₂ is taken as no richer than at 1000 K and 1 bar, and all else is at 0 K.", "The remaining notes are on the crystal's structure and ground state.", "The gap in r²SCAN is typically 20 to 30% too narrow, by our tests."], "caution": "Some of these results are doubtful; see the notes after them.", "structure": {"cell": {"a": 6.229}, "sites": [["Ir", "4a", 0.254, 0.254, 0.254], ["Sb", "4a", 0.626, 0.626, 0.626], ["Se", "4a", 0.8703, 0.8703, 0.8703]], "relaxed_in": "r²SCAN", "starting_structure": "a calculated one from the Materials Project"}, "values": {"host_band_gap_eV": 1.91, "stable_charges": [1, 0, -1], "further_charges_may_be_stable": true, "transition_levels": [{"charges": "+1/0", "above_valence_band_eV": 1.46, "below_conduction_band_eV": 0.45}, {"charges": "0/-1", "above_valence_band_eV": 1.66, "below_conduction_band_eV": 0.24}], "formation_energy_with_fermi_level_at_valence_band_top_eV": {"+1": 0.94, "0": 2.4, "-1": 4.06}, "formation_energy_with_fermi_level_in_mid_gap_eV": 1.9, "growth_for_these_energies": {"favours_the_defect": "most", "chemical_potentials_from_elements_at_0_K_eV": {"F": -3.09, "Se": -0.98}, "in_equilibrium_with": ["elemental Ir", "solid IrSb₂ from the Materials Project", "solid SbF₃ from the Materials Project"]}, "unpaired_electrons": {"+1": 0, "0": 1, "-1": 0}}, "ground_state": {"method": "r²SCAN", "program": "our DFT code", "energy_above_hull_meV_per_atom": 0, "magnetic_order": "none"}, "notes_on_the_results": {"notes": ["Aligned by the mean electrostatic potential, HSE06's valence-band top lies 0.27 eV below r²SCAN's, and its conduction-band bottom 0.17 eV above r²SCAN's, whose gap is 1.47 eV with the supercell's settings. These values leave out spin–orbit coupling, which narrows the ground state's gap by 0.07 eV. Unless it is said below, a deep level stays put while those edges move, so its depth changes by that edge's shift.", "At a charge of 0 and −1 the electron has a wide orbital made of the band's own states, so that electron's energy is counted from the conduction-band bottom, and moves with it from r²SCAN to HSE06.", "At a charge of +1, it has 1 Sb at 2.12 Å and 1 Ir at 2.72 Å, where Se had 3 Ir at 2.57 Å and 1 Sb at 2.64 Å (of which 2 Ir are now 2.79 to 2.83 Å away), and lies 0.4 Å off the site. At a charge of 0, with one unpaired electron and 36% of the atoms' spin on three Ir, it has 1 Sb at 2.08 Å and 1 Ir at 2.71 Å, where Se had 3 Ir at 2.57 Å and 1 Sb at 2.64 Å (of which 2 Ir are now 2.81 to 2.86 Å away), and lies 0.5 Å off the site. At a charge of −1, it has 1 Sb at 2.08 Å and 1 Ir at 2.69 Å, where Se had 3 Ir at 2.57 Å and 1 Sb at 2.64 Å (of which 2 Ir are now 2.81 to 2.89 Å away), and lies 0.5 Å off the site.", "The following capture's numbers are only for information, and aren't settled, since a carrier has a wide orbital, which so small a cell confines. At a charge of 0 the defect can capture a hole from the valence-band top, which frees 1.46 eV. The atoms then move, by 0.8 amu^½ Å in mass-weighted distance, and give 0.05 eV to phonons, so the emission peaks at 1.41 eV. Of that relaxation, 0.03 eV is the correction for the cell's size, mostly for the ions' polarisation beyond it. The motion and its forces are only those within the cell. They relax too little within the cell for the phonons' energy to be told from noise, but by a classical estimate the band is 0.12 eV wide at half its height at 300 K. As it came, that energy is 24 meV, for a Huang–Rhys factor of 2.1, which is only for information. The two states' parabolas cross 9.4 eV up, which is the classical barrier to capture without light. Any error in HSE06's gap passes into these energies.", "This method has missed carriers that trap themselves on low-spin Co in its oxides, so it may miss one on Ir here, and a level near a band edge may in truth be deeper. At a charge of −1 the extra electrons spread widely from each of the search's usual starting structures that settled in PBEsol, whose conduction band lies too low. A DX centre isn't ruled out.", "The charge 0 is stable by only 0.10 eV, which is within this method's error, so it may not be stable at all. Only the nearest neighbours are listed, so longer bonds may be left out.", "Another form of this crystal is 2 meV per atom lower, so this one may be unstable to a distortion that this supercell can't hold."]}, "run_times": {"this_property": ["Our DFT code, r²SCAN single point (12 atoms, 54 k-points): 10 s on 4 vCPUs (AMD EPYC).", "Our DFT code, HSE06 single point with band energies (12 atoms, 54 k-points, bands at 4 k-points): 95 s on 16 vCPUs (AMD EPYC).", "Our DFT code, r²SCAN single point with band energies (12 atoms, 5×5×5 k-mesh, bands at 4 k-points): 13 s on 4 vCPUs (AMD EPYC).", "Our DFT code, r²SCAN DFPT Γ-point phonons, permittivity and Born charges with their ground state (12 atoms, 54 k-points, further k-points of its own for the field's response): 41 s on 16 vCPUs (AMD EPYC).", "pydefect, finite-size charge corrections, 10 runs: 2 to 3 s each on 4 vCPUs, summing to 25 s.", "Its runs, timed or not, include those on the perfect crystal, and any on an element, but not those behind its hull of competing phases."]}}